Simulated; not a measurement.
{"formula": "SiC", "space_group": "F-43m", "property": "sound speeds, the Debye temperature, and rough estimates of the thermal conductivity", "method": {"name": "Christoffel's equation for sound, starting from the crystal as relaxed in LAK", "program": "VASP 6.6.1", "run_in": "LAK", "by_quantity": ["Debye temperature, longitudinal speed of sound, transverse speed of sound: LAK, from the elastic constants"], "in_general": "The elastic constants, from strained cells in the ground state's own method, give the speeds and the Debye temperature. Cahill's model gives the conductivity of a glass, and Slack's formula a rough one for the crystal, with no scattering calculated and the anharmonicity guessed from Poisson's ratio. In our test on 51 measured crystals, with r²SCAN's elastic constants, Slack's was typically off by a factor of 2.6, either way. The ground state's own program gives the stresses. Our own scripts fit the elastic constants to them, and apply the published formulas."}, "structure": {"cell": {"a": 4.367}, "sites": [["Si", "4a", 0, 0, 0], ["C", "4c", 0.25, 0.25, 0.25]], "relaxed_in": "LAK", "starting_structure": "a measured one from the Crystallography Open Database"}, "values": {"longitudinal_sound_speed_of_a_polycrystal_in_km/s": 12.53, "shear_sound_speed_of_a_polycrystal_in_km/s": 8.12, "Debye_mean_of_the_sound_speeds_in_km/s": 8.84, "highest_sound_speed_in_any_direction_in_km/s": 13.42, "lowest_sound_speed_in_any_direction_in_km/s": 6.82, "acoustic_impedance_of_a_polycrystal_in_MRayl": 40.1, "Debye_temperature_from_the_elastic_constants_in_K": 1205, "least_lattice_thermal_conductivity_at_300_K_by_Cahill's_model_in_W/(m_K)": 1.72, "lattice_thermal_conductivity_at_300_K_by_Slack's_formula_in_W/(m_K)": 469.0}, "notes_on_the_results": {"notes": ["Sound, from the elastic constants by VASP's LAK: in a polycrystal 12.53 km/s lengthwise and 8.12 in shear, from a bulk modulus of 221 GPa, a shear modulus of 211 GPa and a density of 3.20 g/cm³. Its acoustic impedance is 40.1 MRayl.", "The three waves' speeds in km/s are 11.45, 9.13 and 9.13 along a. Over all directions they range from 6.82 to 13.42.", "Debye temperature: 1205 K, from a mean speed of 8.84 km/s, which is over the single crystal's directions and weights the slowest waves most.", "Cahill's model gives 1.72 W/(m K) at 300 K for the conductivity that its lattice would have as a glass, which is roughly the least that it could have.", "Slack's formula gives 470 W/(m K) at 300 K, for 2 atoms in the primitive cell and a Grüneisen parameter of 1.08, which is only guessed from Poisson's ratio, 0.14. No scattering of phonons was calculated."]}, "run_times": {"this_calculation": ["The learned potential PET-OMat, finite-difference Hessian to precondition DFT's relaxation, 2 runs (2 atoms): 8 s each on 4 vCPUs (AMD EPYC).", "VASP, LAK relaxation in a fixed cell for the elastic constants, 2 runs (2 atoms, 10×10×10 k-mesh, 3 steps): 41 to 43 s each on 4 vCPUs (AMD EPYC).", "Together these used 6.7 vCPU-minutes."]}}